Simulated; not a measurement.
{"formula": "GdPt2Sn", "space_group": "P6_3/mmc", "property": "magnetic moments under pressure", "method": {"name": "r²SCAN, from cells of slightly less and more volume with the shape and atoms relaxed, at 0 K", "program": "dft", "known_error": "In our tests of r²SCAN on three strongly magnetic metals, the net moment's fall with pressure was within 12% of the measured one in two of them, but three times too small in YFe₂, and in 29 crystals whose d ln m/d ln V was 1 or more, another meta-GGA found no magnetic order in half, and typically differed by a factor of two in the rest."}, "notes": ["The values leave out spin–orbit coupling.", "The remaining notes are on the crystal's structure and ground state.", "r²SCAN can choose the wrong magnetic order in a metal."], "caution": "The crystal's structure or ground state is in some doubt; see the notes after the results.", "structure": {"cell": {"a": 4.545, "c": 9.158}, "sites": [["Gd", "2c", "1/3", "2/3", 0.25], ["Pt", "4f", "1/3", "2/3", 0.5878], ["Sn", "2a", 0, 0, 0]], "relaxed_in": "r²SCAN", "starting_structure": "a measured one from the Crystallography Open Database"}, "values": {"log_moment_slope_with_log_volume": 0.03, "hydrostatic_bulk_modulus_GPa": 135}, "ground_state": {"method": "r²SCAN", "program": "dft", "energy_above_hull_meV_per_atom": 0, "magnetic_order": "ferromagnetic", "kind_of_order_is_decided_in_this_method": false}, "notes_on_the_results": {"notes": ["With 2% less and more volume (steps of 0.02 in ln V), and the shape and atoms relaxed, in the same magnetic order, the pressure changes by +2.84 and −2.57 GPa, which is a bulk modulus of 135 GPa. Each 1% of volume changes a by 0.26% and c by 0.47%.", "The integral of the spin density's size, which is 1.84 μB per atom, changes by −0.07% when squeezed and by +0.06% when stretched, so d ln m/d ln V is 0.03. The net moment changes by +0.002 and −0.003 μB per formula unit.", "The remaining notes are on the crystal's structure and ground state.", "Learned potentials relaxed some other structures of this formula and put them higher, and DFT didn't calculate them, so one may still be lower.", "The magnetic order is undecided, since the lowest states are too close to rank with confidence."]}, "run_times": {"this_property": ["r²SCAN relaxation in a fixed cell, 5 runs (8 atoms, 726 k-points, spin-polarised): from 17 s (1 step) to 24 s (3 steps) on 16 vCPUs (AMD EPYC), summing to 1.7 min."]}}